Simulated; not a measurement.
{"formula": "Ba2MgAgZn2", "space_group": "Ibam", "property": "plasma frequency and Fermi velocity", "method": {"name": "r²SCAN", "program": "The DFT code and BoltzTraP2 26.3.1", "known_error": "In our tests on 28 metals, its plasma frequencies missed the measured ones by 13% in the median and were mostly too high, most of all in the magnets Fe and FeSn, at 1.7 and 2.6 times the measured."}, "notes": ["BoltzTraP2 interpolated the bands from 1805 irreducible k-points. The sums over the Fermi surface are at 300 K, without spin–orbit coupling. The plasma frequency is Drude's, unscreened. All electrons are taken to have one mean free path λ, which isn't calculated. Correlations that make electrons heavier are left out.", "These are the figures of the magnetic order that is given, and can change much with that order."], "caution": "The crystal's structure or ground state is in some doubt; see the notes after the results.", "structure": {"cell": {"a": 6.652, "b": 15.175, "c": 7.13}, "sites": [["Ba", "8j", 0.2353, 0.3363, 0], ["Mg", "4a", 0, 0, 0.25], ["Ag", "4b", 0.5, 0, 0.25], ["Zn", "8j", 0.2489, 0.5872, 0]], "relaxed_in": "r²SCAN", "starting_structure": "a calculated one from the Alexandria database"}, "values": {"plasma_frequency_eV": 2.68, "rms_fermi_velocity_1e5_m_per_s": 3.4, "resistivity_times_mean_free_path_1e-16_ohm_m2": 24.9, "lowest_plasma_frequency_eV": 1.96, "highest_plasma_frequency_eV": 3.06, "resistivity_times_mean_free_path_along_best_axis_1e-16_ohm_m2": 19.5, "resistivity_times_mean_free_path_along_worst_axis_1e-16_ohm_m2": 43.0, "spin_polarisation_of_current_percent": -6}, "ground_state": {"method": "r²SCAN", "program": "dft", "energy_above_hull_meV_per_atom": 68, "magnetic_order": "ferromagnetic", "kind_of_order_is_decided_in_this_method": false}, "notes_on_the_results": {"notes": ["The plasma frequency is 3.06 eV along c, 2.89 along a and 1.96 along b, with a root mean square of 2.68.", "The resistivity times λ is 19.5 × 10⁻¹⁶ Ω m² along c, 21.8 along a and 43.0 along b, with a harmonic mean of 24.9.", "The mean plasma frequency is 1.84 eV for the majority spin and 1.95 eV for the minority spin, which add in squares. In these sums the two spins have 0.32 and 0.39 states per eV and atom, with root-mean-square velocities of 3.46 and 3.34 × 10⁵ m/s. With one relaxation time, the current's spin polarisation is 6%, in favour of the minority spin.", "The remaining notes are on the crystal's structure and ground state.", "The magnetic order is undecided, since a rougher run with opposed spins, which are slight within the atomic spheres, ended near or below parallel spins and wasn't followed up. DFT often gives a metal weak moments that the real one lacks, so this one's may not be real."]}, "run_times": {"this_property": ["r²SCAN single point with band energies, 11 runs (12 atoms, 256 k-points, spin-polarised): from 33 s (bands at 40 k-points) to 3.2 min (bands at 320 k-points) on 16 vCPUs (Intel Xeon), summing to 23 min.", "BoltzTraP2, band interpolation and Boltzmann transport, 5 runs (12 atoms, 15 bands): from 3 s (40 irreducible k-points) to 19 s (1,805 irreducible k-points) on 4 vCPUs (Intel Xeon), summing to 35 s.", "Together these used 6.2 vCPU-hours."]}}